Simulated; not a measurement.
{"formula": "NaBrO3", "space_group": "P2_13", "property": "infrared spectrum", "method": {"name": "r²SCAN, from the harmonic vibrations at Γ and the Born charges", "program": "dft", "known_error": "In our tests of r²SCAN on 200 measured infrared and Raman lines of 41 crystals, half of the frequencies were within 1.6% and nine in ten within 7%, soft ones worst, but no intensity was compared with a measurement."}, "notes": ["By symmetry, the optical modes are 5A + 5E, seen in Raman spectra alone; and 14T, seen in both Raman and infrared spectra.", "Only a few kinds of bond are examined in naming a mode's motion, so it may also stretch others.", "The lines are at their harmonic, transverse frequencies. Stability away from Γ wasn't calculated. Intensities are areas, averaged over directions and for a mole of the formula as it's written. A relative one has the largest as 100, and is null where symmetry forbids the line. Only the main shares of the kinetic energy are given.", "The remaining notes are on the crystal's structure and ground state.", "The gap in r²SCAN is typically 20 to 30% too narrow, by our tests."], "values": {"infrared_active_lines": 14, "strongest_line_cm-1": 789, "its_intensity_km_per_mol": 914, "total_intensity_km_per_mol": 1478, "highest_polar_longitudinal_frequency_cm-1": 844, "lines": [{"frequency_cm-1": 68, "symmetry": "E", "relative_intensity": null, "raman_active": true, "kinetic_energy": "Br 47%, O 38%", "motion": "shifts BrO₃ groups"}, {"frequency_cm-1": 80, "symmetry": "T", "relative_intensity": 2, "raman_active": true, "kinetic_energy": "Br 45%, O 34%, Na 21%", "motion": "shifts BrO₃ groups"}, {"frequency_cm-1": 89, "symmetry": "A", "relative_intensity": null, "raman_active": true, "kinetic_energy": "Br 54%, O 36%", "motion": "shifts BrO₃ groups"}, {"frequency_cm-1": 103, "symmetry": "T", "relative_intensity": 0, "raman_active": true, "kinetic_energy": "O 73%, Br 16%", "motion": "turns BrO₃ groups"}, {"frequency_cm-1": 118, "symmetry": "T", "relative_intensity": 0, "raman_active": true, "kinetic_energy": "Br 56%, O 40%", "motion": "shifts BrO₃ groups"}, {"frequency_cm-1": 138, "symmetry": "T", "relative_intensity": 4, "raman_active": true, "kinetic_energy": "O 65%, Na 31%", "motion": "turns BrO₃ groups"}, {"frequency_cm-1": 147, "symmetry": "E", "relative_intensity": null, "raman_active": true, "kinetic_energy": "Na 45%, O 39%, Br 16%"}, {"frequency_cm-1": 158, "symmetry": "T", "relative_intensity": 10, "raman_active": true, "kinetic_energy": "Na 54%, O 40%"}, {"frequency_cm-1": 158, "symmetry": "A", "relative_intensity": null, "raman_active": true, "kinetic_energy": "O 76%, Na 23%", "motion": "turns BrO₃ groups"}, {"frequency_cm-1": 185, "symmetry": "T", "relative_intensity": 4, "raman_active": true, "kinetic_energy": "Na 65%, O 21%"}, {"frequency_cm-1": 194, "symmetry": "E", "relative_intensity": null, "raman_active": true, "kinetic_energy": "O 54%, Na 40%", "motion": "turns BrO₃ groups"}, {"frequency_cm-1": 199, "symmetry": "A", "relative_intensity": null, "raman_active": true, "kinetic_energy": "Na 66%, O 18%, Br 15%"}, {"frequency_cm-1": 206, "symmetry": "T", "relative_intensity": 2, "raman_active": true, "kinetic_energy": "Na 56%, O 38%"}, {"frequency_cm-1": 222, "symmetry": "T", "relative_intensity": 3, "raman_active": true, "kinetic_energy": "O 47%, Na 41%"}, {"frequency_cm-1": 352, "symmetry": "E", "relative_intensity": null, "raman_active": true, "kinetic_energy": "O 90%", "motion": "bends BrO₃ groups"}, {"frequency_cm-1": 361, "symmetry": "T", "relative_intensity": 13, "raman_active": true, "kinetic_energy": "O 92%", "motion": "bends BrO₃ groups"}, {"frequency_cm-1": 368, "symmetry": "T", "relative_intensity": 0, "raman_active": true, "kinetic_energy": "O 91%", "motion": "bends BrO₃ groups"}, {"frequency_cm-1": 433, "symmetry": "A", "relative_intensity": null, "raman_active": true, "kinetic_energy": "O 80%, Br 19%", "motion": "bends BrO₃ groups"}, {"frequency_cm-1": 439, "symmetry": "T", "relative_intensity": 16, "raman_active": true, "kinetic_energy": "O 79%, Br 21%", "motion": "bends BrO₃ groups"}, {"frequency_cm-1": 781, "symmetry": "E", "relative_intensity": null, "raman_active": true, "kinetic_energy": "O 79%, Br 20%", "motion": "stretches Br–O antisymmetrically"}, {"frequency_cm-1": 789, "symmetry": "T", "relative_intensity": 100, "raman_active": true, "kinetic_energy": "O 82%, Br 18%", "motion": "stretches Br–O antisymmetrically"}, {"frequency_cm-1": 790, "symmetry": "T", "relative_intensity": 7, "raman_active": true, "kinetic_energy": "O 81%, Br 19%", "motion": "stretches Br–O antisymmetrically"}, {"frequency_cm-1": 803, "symmetry": "A", "relative_intensity": null, "raman_active": true, "kinetic_energy": "O 90%", "motion": "stretches Br–O symmetrically"}, {"frequency_cm-1": 825, "symmetry": "T", "relative_intensity": 0, "raman_active": true, "kinetic_energy": "O 86%", "motion": "stretches Br–O"}]}, "structure": {"cell": {"a": 6.671}, "sites": [["Na", "4a", 0.0774, 0.0774, 0.0774], ["Br", "4a", 0.4039, 0.4039, 0.4039], ["O", "12b", 0.0058, 0.2147, 0.4017]], "relaxed_in": "r²SCAN", "starting_structure": "a measured one from the Crystallography Open Database"}, "ground_state": {"method": "r²SCAN", "program": "dft", "energy_above_hull_meV_per_atom": 127, "magnetic_order": "none"}, "notes_on_the_results": {"notes": ["The Born charges, as means over directions and each element's atoms, are 1.16 for Na, 2.55 for Br and −1.24 for O. A line's dipole needn't follow from the mean Born charges, since their principal values run from −2.06 to −0.80 for O. A flat surface's strongest phonon polariton, at which the permittivity is −1, lies at 829 cm⁻¹."]}, "run_times": {"this_property": ["r²SCAN DFPT Γ-point phonons, permittivity and Born charges with their ground state (20 atoms, 32 k-points, further k-points of its own for the field's response): 18 s on 16 vCPUs (AMD EPYC)."]}}